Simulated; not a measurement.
{"formula": "Ta3Cr3C", "space_group": "Fd-3m", "property": "orbital make-up of the electronic states", "method": {"name": "r²SCAN, with Löwdin's projections of the states", "program": "our DFT code", "known_error": "In our tests on 61 crystals, our DFT code and VASP agreed within 0.05 eV on a centre and 1 point on a share nine times in ten, but another choice of orbitals often changes a share by 10 to 60% of itself, and typically moves a centre by 0.1 eV, or by 0.3 for an early metal's d and 0.7 for a metal's p."}, "notes": ["Our DFT code projects the states on free atoms' orbitals, made orthogonal by Löwdin's method, and our own script averages over energy, so counts and shares are approximate.", "A shell's centre is the mean energy of the middle 80% of its filled states, over all its element's atoms, and its marks are the means around their 10% and 90% points. Its count includes its share of the bonds, so a formally empty shell has one too.", "Energies are from the Fermi level, and states are counted down to −17 eV. A shell may have gaps between its marks, so its centre is a mean and needn't be a level. Weight in a distant band can pull a mark far out, and the centre too.", "Densities of states are of both spins, and are converged to about 5%, except beside narrow peaks and in dips. Those at the Fermi level are averaged over about 0.1 eV, so beside a steep edge they take in its tail.", "The rest of the states lies in shells that aren't named, such as most elements' outer s, or in no orbital, as between the atoms. Most metals' empty p shells aren't projected on, so their neighbours' counts and shares take in part of that weight.", "These states are calculated without spin–orbit coupling, which would split Ta 5d.", "The remaining notes are on the crystal's structure and ground state.", "r²SCAN puts the magnetic metals Cr, Fe and Co too low in energy beside many of their compounds, so one that has been made can seem unstable, most of all where that element is among its competing phases."], "structure": {"origin_choice": 2, "cell": {"a": 11.453}, "sites": [["Ta", "48f", 0.4326, 0.125, 0.125], ["Cr", "16c", 0, 0, 0], ["Cr", "32e", 0.2038, 0.2038, 0.2038], ["C", "16d", 0.5, 0.5, 0.5]], "relaxed_in": "r²SCAN", "starting_structure": "a guess, made by putting other elements into a known structure and scaling its cell"}, "values": {"filled_shells": {"Ta 5d": {"electrons_per_atom": 3.9, "centre_eV": -2.78, "lower_mark_eV": -6.4, "upper_mark_eV": -0.8}, "Cr 3d": {"electrons_per_atom": 5.1, "centre_eV": -2.03, "lower_mark_eV": -3.6, "upper_mark_eV": -0.7}, "C 2p": {"electrons_per_atom": 3.3, "centre_eV": -4.64, "lower_mark_eV": -6.5, "upper_mark_eV": -2.1}}, "states_at_the_fermi_level_per_eV_per_atom": 0.14, "mean_states_per_eV_per_atom_in_ranges_from_the_fermi_level": {"−1.5 to 0 eV": 0.82, "−0.3 to 0 eV": 0.28, "0 to 0.3 eV": 0.59, "0 to 1.5 eV": 0.86}, "shares_at_the_fermi_level_percent": {"Cr 3d": 56, "Ta 5d": 31, "C 2p": 2, "the rest": 12}, "states_at_the_fermi_level_per_eV_per_atom_of_its_element": {"Ta 5d": 0.1, "Cr 3d": 0.18, "C 2p": 0.019}}, "ground_state": {"method": "r²SCAN", "program": "our DFT code", "energy_above_hull_meV_per_atom": 92, "magnetic_order": "none"}, "notes_on_the_results": {"notes": ["Within 1.5 eV of the Fermi level the density of states, per eV and atom and averaged over about 0.1 eV, is highest (1.53) at the lower end of that range. Within 1.5 eV of the Fermi level it is lowest (0.13) at −0.05 eV."]}, "run_times": {"this_property": ["Our DFT code, r²SCAN single point with density of states (28 atoms, 6×6×6 k-mesh, 10×10×10 k-mesh for the density of states): 41 s on 16 vCPUs (AMD EPYC)."]}}